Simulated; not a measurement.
{"formula": "La8Y", "space_group": "I4/mmm", "property": "a calculation that gave no result", "of": {"calculation": "a calculation of field gradients", "settings": {"element": "La", "spin_orbit": false}}, "method": {"name": "a calculation of field gradients, for the crystal as relaxed in r²SCAN", "program": "dft"}, "notes": ["The remaining notes are on the crystal's structure and ground state.", "r²SCAN can give a metal moments that are too large, or that the real one lacks, and can choose the wrong order."], "caution": "The crystal's structure or ground state is in some doubt; see the notes after the results.", "structure": {"cell": {"a": 11.229, "c": 5.364}, "sites": [["La", "8h", 0.3327, 0.3327, 0], ["La", "8i", 0.3297, 0, 0], ["Y", "2a", 0, 0, 0]], "relaxed_in": "r²SCAN", "starting_structure": "a calculated one from the Alexandria database"}, "notes_on_the_results": {"notes": ["The electrons settled in another state when they were calculated again.", "The remaining notes are on the crystal's structure and ground state.", "In its magnetic order, a distortion strains the crystal by up to 1.1% and shifts atoms by up to 0.05 Å, which is averaged out in the structure that is given."]}, "run_times": {"this_calculation": ["r²SCAN single point with electric field gradients, 3 runs (36 atoms, spin-polarised): from 3.2 min (40 k-points) to 11 min (80 k-points) on 16 vCPUs (AMD EPYC), summing to 21 min."], "relaxation_and_ground_state": ["The learned potential PET-MAD, first guess at the structure, which DFT may not use (9 atoms): 10 s on 4 vCPUs (AMD EPYC).", "r²SCAN single point, 4 runs (9 atoms): from 13 s (160 k-points, light settings) to 41 s (192 k-points, spin-polarised, light settings) on 4 vCPUs (AMD EPYC), summing to 2.1 min.", "r²SCAN single point, 6 runs (spin-polarised, light settings): from 17 s (18 atoms, 80 k-points) to 1.7 min (36 atoms, 40 k-points) on 16 vCPUs (AMD EPYC), summing to 5.9 min.", "r²SCAN relaxation, 6 runs (spin-polarised): from 38 s (9 atoms, 160 k-points, 6 steps) to 6.0 min (36 atoms, 40 k-points, 10 steps) on 16 vCPUs (AMD EPYC), summing to 15 min.", "r²SCAN single point with band energies (36 atoms, 80 k-points, bands at 48 k-points, spin-polarised): 5.6 min on 16 vCPUs (AMD EPYC).", "Together these used 7.3 vCPU-hours."]}}